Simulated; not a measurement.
{"formula": "CuAgAl", "space_group": "P2_1/m", "property": "plasma frequency and Fermi velocity", "method": {"name": "r²SCAN", "program": "The DFT code and BoltzTraP2 26.3.1", "known_error": "In our tests on 28 metals, its plasma frequencies missed the measured ones by 13% in the median and were mostly too high, most of all in the magnets Fe and FeSn, at 1.7 and 2.6 times the measured."}, "notes": ["BoltzTraP2 interpolated the bands from 654 irreducible k-points. The sums over the Fermi surface are at 300 K, without spin–orbit coupling. The plasma frequency is Drude's, unscreened. All electrons are taken to have one mean free path λ, which isn't calculated. Correlations that make electrons heavier are left out."], "structure": {"cell": {"a": 4.722, "b": 4.39, "c": 4.802, "beta": 119.29}, "sites": [["Cu", "2e", 0.028, 0.25, 0.366], ["Ag", "2e", 0.3247, 0.25, 0.0089], ["Al", "2e", 0.6833, 0.25, 0.6642]], "relaxed_in": "r²SCAN", "starting_structure": "a calculated one from the Alexandria database"}, "values": {"plasma_frequency_eV": 7.41, "rms_fermi_velocity_1e5_m_per_s": 10.7, "resistivity_times_mean_free_path_1e-16_ohm_m2": 9.83, "lowest_plasma_frequency_eV": 6.75, "highest_plasma_frequency_eV": 7.88, "resistivity_times_mean_free_path_along_best_axis_1e-16_ohm_m2": 9.01, "resistivity_times_mean_free_path_along_worst_axis_1e-16_ohm_m2": 11.0}, "ground_state": {"method": "r²SCAN", "program": "dft", "energy_above_hull_meV_per_atom": 86, "magnetic_order": "none"}, "notes_on_the_results": {"notes": ["The plasma frequency is 7.88 eV along b, 7.54 at 6° from the normal to the bc plane and 6.75 at 6° from c, with a root mean square of 7.41. On their own k-mesh, these sums have 0.27 states per eV and atom at the Fermi level.", "The resistivity times λ is 9.01 × 10⁻¹⁶ Ω m² along b, 9.67 at 14° from the normal to the bc plane and 11.0 at 14° from c, with a harmonic mean of 9.83."]}, "run_times": {"this_property": ["r²SCAN single point with band energies (6 atoms, 576 k-points, bands at 245 k-points): 16 s on 4 vCPUs (Intel Xeon).", "r²SCAN single point with band energies, 2 runs (6 atoms, 576 k-points): 8 s (bands at 320 k-points) and 13 s (bands at 654 k-points) on 16 vCPUs (Intel Xeon).", "BoltzTraP2, band interpolation and Boltzmann transport, 2 runs (6 atoms, 4 bands): 10 s (245 irreducible k-points) and 12 s (654 irreducible k-points) on 4 vCPUs (AMD EPYC).", "Together these used 8.1 vCPU-minutes."]}}